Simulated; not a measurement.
{"formula": "ZrC", "space_group": "Fm-3m", "property": "relaxed structure and ground state", "method": {"name": "PBE+D3", "program": "dft", "in_general": "The crystal is relaxed with density functional theory in a plane-wave PAW code, using PBE+D3, with spin. That is PBE, a GGA functional, with the D3(BJ) correction for dispersion forces. DFT starts from a learned potential's guess (PET-MAD or PET-OMat) where that lies near the starting structure, and from the starting structure too where the guess goes far. A few collinear magnetic orders are tried wherever a moment survives, and the relaxation keeps the starting symmetry unless such an order lowers it. All this is at 0 K, for perfectly ordered crystals, without zero-point energy, spin–orbit coupling or a Hubbard U."}, "values": {"volume_Å3_per_atom": 12.76, "density_g_per_cm3": 6.72, "formation_energy_eV_per_atom": -0.921, "band_gap_eV": 0.0, "magnetic_order": "none"}, "structure": {"cell": {"a": 4.673}, "sites": [["Zr", "4a", 0, 0, 0], ["C", "4b", 0.5, 0.5, 0.5]], "relaxed_in": "PBE+D3", "starting_structure": "a measured one from the Crystallography Open Database", "before_relaxation": {"space_group": "Fm-3m", "cell": {"a": 4.7}, "sites": [["Zr", "4a", 0, 0, 0], ["C", "4b", 0.5, 0.5, 0.5]]}}, "measured": ["Measured at 298 K: a = 4.700 Å (Journal of Solid State Chemistry, 2012; COD 1562921). The relaxed volume is 1.7% smaller."], "notes_on_the_results": {"notes": ["Relaxed ZrC: space group Fm-3m, 2 atoms in the primitive cell, 12.76 Å³ per atom, 6.72 g/cm³", "Neighbours: Zr has 6 C at 2.34 Å and 12 Zr at 3.30 Å [ZrC₆ octahedron]. C has 6 Zr at 2.34 Å.", "Formation energy: −0.921 eV per atom, from hcp Zr (space group P6_3/mmc) and graphite (space group P6_3/mmc).", "Magnetism: no moments. No lower state came from starting with parallel spins.", "Band gap (PBE+D3): none, so it is a metal. Its electrons could fill whole bands, but these overlap the next by at least 1.31 eV. The density of states at the Fermi level, averaged over about 0.1 eV, is 0.15 per eV per atom."]}, "run_times": {"this_calculation": ["PBE+D3 single point, 4 runs (2 atoms): from 1 s (13×13×13 k-mesh, light settings) to 8 s (13×13×13 k-mesh, spin-polarised, light settings) on 4 vCPUs (Intel Xeon), summing to 20 s.", "PBE+D3 relaxation, 2 runs (2 atoms): 4 s (20×20×20 k-mesh, 4 steps) and 17 s (15×15×15 k-mesh, 5 steps) on 4 vCPUs (Intel Xeon).", "PBE+D3 single point with band energies (2 atoms, 12×12×12 k-mesh, bands at 256 k-points): 6 s on 4 vCPUs (Intel Xeon).", "s-dftd3, D3 dispersion energies at several volumes (2 atoms): 1 s on 4 vCPUs (AMD EPYC).", "Together these used 3.2 vCPU-minutes."]}}